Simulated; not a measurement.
{"formula": "Ca5InAl2", "space_group": "I4/mcm", "property": "surface energy and work function", "of": {"face": "(1 1 0)", "terminations": ["half a plane of Ca, with Ca2In2 at 0.85 Å beneath it as cut", "half a plane of Ca, with Al at 0.78 Å beneath it as cut"]}, "method": {"name": "r²SCAN on a slab", "program": "dft", "known_error": "In our r²SCAN tests on four faces of Fe and Ni, work functions were 0.25 to 1.0 eV too low, and Fe's mean surface energy matched measurement; other magnets' are untested."}, "notes": ["The slab was started in the crystal's magnetic order, and no other was tried at the face.", "The surface stress is rough: in our test on one face of a metal, it went from 0.8 to 1.9 N/m with the mesh and the thickness.", "The cut leaves half of one plane on each side, and a face that ends in a whole plane can have very different values.", "The cut breaks 10.3 Ca–Al (3.24 to 3.33 Å), 9.1 Ca–Ca (3.65 to 4.11 Å) and 6.9 Ca–In (3.43 Å) bonds per nm², for the two new faces together.", "The slab's two sides differ, so its energy and stress are their means, and any pair of numbers is in the order of the terminations.", "The slab is bare and stoichiometric. A learned potential (PET-OMat) chose its cut and starting positions, from which r²SCAN relaxed it, with its middle held. A reconstruction may have been missed, and no other thickness was tried."], "caution": "The crystal's structure or ground state is in some doubt; see the notes after the results.", "values": {"mean_surface_energy_J_per_m2": 0.8, "work_function_eV": [3.04, 3.22], "mean_tensile_surface_stress_averaged_over_directions_N_per_m": 0.2, "outer_atoms_move_out_from_slab_middle_A": [{"Ca": -0.08}, {"Ca": -0.37}]}, "structure": {"cell": {"a": 8.205, "c": 15.074}, "sites": [["Ca", "4c", 0, 0, 0], ["Ca", "16l", 0.177, 0.677, 0.1427], ["In", "4a", 0, 0, 0.25], ["Al", "8h", 0.3902, 0.8902, 0]], "relaxed_in": "r²SCAN", "starting_structure": "a calculated one from the Alexandria database", "slab": {"atoms": 64, "thickness_A": 11.6, "surface_cell": {"a": 11.6, "b": 15.07, "gamma": 90.0}}}, "ground_state": {"method": "r²SCAN", "program": "dft", "energy_above_hull_meV_per_atom": 25, "magnetic_order": "ferromagnetic", "kind_of_order_is_decided_in_this_method": false}, "notes_on_the_results": {"notes": ["Another cut of this face gives 0.76 J/m², as the mean of its two sides.", "The remaining notes are on the crystal's structure and ground state.", "The magnetic order is undecided, since no order with opposed spins was tried. DFT often gives a metal weak moments that the real one lacks, so this one's may not be real."]}, "run_times": {"this_property": ["The learned potential PET-OMat, first guess at the structure, which DFT may not use (16 atoms): 8 s on 4 vCPUs (AMD EPYC).", "The learned potential PET-OMat, screening and relaxations of candidate slabs, 3 runs (at most 96 atoms): from 67 s (1 face) to 7.9 min (14 faces) on 16 vCPUs (AMD EPYC), summing to 10 min.", "r²SCAN relaxation in a fixed cell, 7 runs (spin-polarised, cell with vacuum): from 56 s (32 atoms, 25 k-points, 5 steps) to 27 min (64 atoms, 12 k-points, 5 steps) on 16 vCPUs, summing to 71 min.", "r²SCAN single point, 12 runs (spin-polarised): from 1.9 min (16 atoms, 432 k-points) to 31 min (64 atoms, 24 k-points, cell with vacuum) on 16 vCPUs, summing to 1.9 h.", "Together these used 52 vCPU-hours.", "These runs were for 7 cuts of its faces together."]}}